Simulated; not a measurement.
{"formula": "ScTaCo2Sb2", "space_group": "Pmn2_1", "property": "relaxed structure and formation energy", "method": {"name": "r²SCAN", "program": "dft", "known_error": "On compounds other than oxides and halides in our tests, it missed measured formation enthalpies by 0.06 eV per atom and volumes by 1.6% on average. Its competing phases and elements may have used one too. Put on one zero, their energies agreed within 0.13 meV per atom in nine of ten, but about one magnetic run in fifty ended in another state."}, "notes": ["A learned potential took the relaxation's first steps, and DFT finished it. No distortion of lower symmetry was looked for, except any that an order of spins or orbitals brings, so the crystal may be unstable against one.", "The values with spin–orbit coupling rest on a further run, with no atom moved. All the others leave it out.", "The hull is built from a list of measured and predicted phases of these elements, in the same method. Most of those were relaxed by a learned potential and then loosely by DFT, which in a few left the potential's cell as it was.", "In our tests the cohesive energies of 22 transition metals missed by 0.4 eV per atom on average, and a compound carries its elements' errors in proportion.", "A label such as Co1 counts that element's sites, in the structure's order.", "r²SCAN puts the magnetic metals Cr, Fe and Co too low in energy beside many of their compounds, so one that has been made can seem unstable, most of all where that element is among its competing phases. In our tests, the formation energies of CoSb, Co₂P, Zr₂Co, HfCo₂, FeGe, FeSi and Cr₃Si lay about 0.1 to 0.2 eV per atom above measured ones, but those of Pt's alloys with Cr or Fe (CrPt₃, FePt, FePt₃ and Fe₃Pt) lay about as far below."], "caution": "Some of these results are doubtful; see the notes after them.", "values": {"formation_energy_eV_per_atom": -0.585, "energy_above_hull_meV_per_atom": 10, "cohesive_energy_eV_per_atom": 5.01, "band_gap_eV": 0.98, "gap_is_direct": false, "least_direct_gap_eV": 1.03, "density_g_per_cm3": 9.15, "volume_Å3_per_atom": 17.77, "magnetic_order": "none", "formation_energy_with_spin_orbit_eV_per_atom": -0.581, "band_gap_with_spin_orbit_eV": 0.95, "least_direct_gap_with_spin_orbit_eV": 1.02, "dimensions_of_bonding": 3, "is_polar": true, "nearest_neighbours_Å": {"Ta–Co": 2.41, "Co–Sb": 2.51, "Sc–Co": 2.61}, "neighbours": {"Sc": "4 Co (2 at 2.61, 1 at 2.66 and 1 at 2.76 Å) and 6 Sb (2 at 2.97, 2 at 2.98 and 2 at 2.99 Å)", "Ta": "4 Co (1 at 2.41, 1 at 2.53 and 2 at 2.56 Å) and 6 Sb (1 at 2.98 and 5 at 3.00 Å)", "Co1": "4 Sb (1 at 2.51 and 3 at 2.60 Å), 3 Ta (1 at 2.53 and 2 at 2.56 Å) and 1 Sc at 2.76 Å", "Co2": "1 Ta at 2.41 Å, 4 Sb (1 at 2.56, 2 at 2.57 and 1 at 2.71 Å) and 3 Sc (2 at 2.61 and 1 at 2.66 Å)", "Sb1": "4 Co (2 at 2.57, 1 at 2.60 and 1 at 2.71 Å), 4 Sc (2 at 2.97 and 2 at 2.99 Å) and 2 Ta at 3.00 Å", "Sb2": "4 Co (1 at 2.51, 1 at 2.56 and 2 at 2.60 Å), 4 Ta (1 at 2.98 and 3 at 3.00 Å) and 2 Sc at 2.98 Å"}, "lowest_mixture_of_other_formulas": [{"formula": "Ta4Co5Sb5", "space_group": "I-4", "share_of_atoms": 0.467, "formation_energy_eV_per_atom": -0.311, "structure_is_from": "OQMD"}, {"formula": "ScSb", "space_group": "Fm-3m", "share_of_atoms": 0.333, "formation_energy_eV_per_atom": -1.121, "structure_is_from": "the Materials Project"}, {"formula": "Co", "share_of_atoms": 0.133}, {"formula": "TaCo", "space_group": "Pm-3m", "share_of_atoms": 0.067, "formation_energy_eV_per_atom": -0.207, "structure_is_from": "the Materials Project"}], "energy_above_that_mixture_meV_per_atom": -53}, "structure": {"cell": {"a": 4.22, "b": 8.455, "c": 5.975}, "sites": [["Sc", "2a", 0, 0.1231, 0], ["Ta", "2a", 0, 0.6246, 0.0157], ["Co", "2a", 0, 0.3862, 0.2725], ["Co", "2a", 0, 0.8601, 0.2434], ["Sb", "2a", 0, 0.1241, 0.4999], ["Sb", "2a", 0, 0.6277, 0.5176]], "relaxed_in": "r²SCAN", "before_relaxation": {"source": "a calculated one from the Open Quantum Materials Database", "space_group": "Pmn2_1", "cell": {"a": 4.234, "b": 8.483, "c": 5.998}, "sites": [["Sc", "2a", 0, 0.1238, 0], ["Ta", "2a", 0, 0.6246, 0.0145], ["Co", "2a", 0, 0.3855, 0.2714], ["Co", "2a", 0, 0.8611, 0.244], ["Sb", "2a", 0, 0.1232, 0.4994], ["Sb", "2a", 0, 0.6278, 0.5169]]}}, "notes_on_the_results": {"notes": ["The formation energy is relative to hcp Sc (ferromagnetic in r²SCAN, unlike the real metal; the moments lower it by about 40 meV per atom), bcc Ta, ferromagnetic fcc Co (lower in r²SCAN than its usual form) and rhombohedral Sb.", "The crystal lies 10 meV per atom above another structure of this formula, one from our own calculations in space group I-42d. That structure has a formation energy of −0.595 eV per atom and 17.7 Å³ per atom, and is listed with 12 atoms in its primitive cell. On its own mesh of k-points, that structure's gap is 1.2 eV in r²SCAN.", "No moments survive from a start with parallel spins.", "The band gap is indirect, from the zone-boundary point k = (0, 0.5, 0) to the zone-boundary point k = (0.5, 0, 0). The least direct gap lies at Γ. Here k is in the reciprocal axes of the conventional cell.", "Without spin–orbit coupling, a narrow gap in r²SCAN of a compound of Sb, Te, Hg or Tl can be too wide as well as too narrow."]}, "run_times": {"relaxation_and_ground_state": ["The learned potential PET-OMat, first guess at the structure, which DFT may not use (12 atoms): 13 s on 4 vCPUs (AMD EPYC).", "r²SCAN single point, 4 runs (12 atoms): from 8 s (36 k-points) to 30 s (200 k-points) on 4 vCPUs (AMD EPYC), summing to 95 s.", "r²SCAN relaxation (12 atoms, 96 k-points, 5 steps): 12 s on 16 vCPUs (AMD EPYC).", "r²SCAN single point with band energies, 5 runs (12 atoms, 48 k-points): from 10 s (bands at 7 k-points) to 36 s (bands at 80 k-points) on 4 vCPUs (AMD EPYC), summing to 1.7 min.", "r²SCAN+SOC single point with band energies (12 atoms, 36 k-points, bands at 13 k-points): 22 s on 16 vCPUs (AMD EPYC).", "Together these used 23 vCPU-minutes."]}}